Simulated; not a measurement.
{"property": "migration barrier, by several methods", "host": "SiC", "host_structure": "4H", "defect": "interstitial W", "charge": 0, "unpaired_electrons": 0, "definition": "The highest point of the lowest path that was found on which the guest can travel without end in at least one direction, counted from the defect's lowest form (a form is a relaxed local minimum), at a fixed charge and spin. As for diffusion in equilibrium, the path needn't pass through that form, though a guest that starts there has to get out of it first. The guest may take a host atom's site while that atom stays beside it (within 3.3 Å for the lowest form, unless the path has a lower one, and about 4.7 Å on the way, or 0.3 Å more in the larger cell). It leaves out the energy to form the defect, and any trapping at others. That path is r²SCAN's, for travel within the (0 0 1) plane. A rough first look in r²SCAN tried the charges +4, +3, +2, +1 and 0. This one was taken as the lowest of those over part of the gap. It needn't be the stable one at a given Fermi level.", "in_every_method": "The structures are r²SCAN's, in fixed supercells on the host's r²SCAN lattice, and the other methods' values are at those. A method shares the doubts of those that it builds on. There is no zero-point, thermal or spin–orbit term, and the two functionals have no added dispersion term. The values are for supercells with no spin polarisation, and a state with opposite moments on two parts of the defect can be lower.", "check_against_measurements": "Only the two functionals were set against measurements of anything like this defect. The search can miss a lower form or path, which no later method would mend, and a measured barrier can include trapping or be along a harder direction.", "methods": [{"method": "r²SCAN", "program": "dft", "how": "Plane-wave PAW DFT, on the host's r²SCAN lattice, with the supercell fixed and all atoms free. Forms were relaxed from many starts and joined by climbing-image elastic bands, in r²SCAN at 420 eV, in 96 sites with one mean-value k-point. The search then went on from its low forms and hops in 400 sites with one mean-value k-point. In all it took 116 relaxations and 118 bands in r²SCAN. r²SCAN's barrier is from single points on the deciding structures, at 520 eV with 2×2×2 k-points. Those runs were made earlier, and aren't among the times below.", "known_error": "It missed 10 loosely measured barriers of interstitials, most in nitrides, by 0.43 eV on average (at worst 1.15 too low).", "barrier_eV": 2.94}, {"method": "HSE06", "program": "dft", "how": "r²SCAN's value, plus the change from r²SCAN to HSE06 in self-consistent single points, in 96 sites at 520 eV with one mean-value k-point.", "known_error": "With its own structures it did about as well as r²SCAN on those.", "barrier_eV": 3.18}, {"method": "RPA+ on r²SCAN's orbitals", "program": "dft", "how": "r²SCAN's value, plus the change from r²SCAN to exact exchange with random-phase correlation and a local short-range correction, evaluated once on r²SCAN's orbitals. That is for the whole cell of 96 sites at 500 eV, without the cores' correlation, at the one k-point (½, ½, 0).", "known_error": "It wasn't checked on this sort of defect, and was no nearer than r²SCAN to other guests' measured barriers. Another k-point moved its change by up to 0.24 eV in a test with a small gap, and by 0.03 or less in four others.", "barrier_eV": 3.19, "each_run_with_its_scf": ["10.7 minutes on 32 vCPUs, with 18 GiB", "10.3 minutes on 32 vCPUs, with 18 GiB"]}, {"method": "RPA+ on HSE06's orbitals", "program": "dft", "how": "HSE06's value, plus the change from HSE06 to exact exchange with random-phase correlation and a local short-range correction, evaluated once on HSE06's orbitals. That is for the whole cell of 96 sites at 500 eV, without the cores' correlation, at the one k-point (½, ½, 0).", "known_error": "It wasn't checked on this sort of defect, and was no nearer than r²SCAN to other guests' measured barriers. Other k-points moved its change by up to 0.05 eV in five hops in Si and Ge.", "barrier_eV": 3.25, "each_run_with_its_scf": ["12.2 minutes on 32 vCPUs, with 23 GiB", "13.8 minutes on 32 vCPUs, with 23 GiB"]}, {"method": "CCSD(T) embedded in RPA+", "program": "dft", "how": "The value in RPA+ on HSE06's orbitals, plus the change when coupled cluster with singles, doubles and perturbative triples replaces it for 86 electrons on and around 1 W, 8 Si and 9 C, in the same cell and at the same k-point. It keeps about 8 to 11 virtual natural orbitals for each occupied one, with an MP2 correction for more. The rest of the crystal stays in RPA+.", "known_error": "It wasn't checked on this sort of defect, and was no nearer than r²SCAN to other guests' measured barriers. A larger region or more virtual orbitals moved it by up to 0.03 eV in five simple closed-shell hops.", "barrier_eV": 3.44, "each_run_with_its_scf_and_rpa": ["123.3 minutes on 60 vCPUs, with 54 GiB", "85.4 minutes on 60 vCPUs, with 54 GiB"]}], "warnings_in_those_runs": {"correlation_precision": "With these settings, the correlated method runs partly below double precision."}, "structures": {"about": "r²SCAN's places in the smaller cell, in Å, of the atoms near the change, at the minimum and then at the saddle, where like atoms are paired by nearness. The saddle needn't lie beside the minimum, so the arrows needn't show a single hop, and an atom's periodic image may be nearer to the guest than the place that is shown. A star marks CCSD(T)'s region.", "unit_cell_ang": [[3.078, 0.0, 0.0], [-1.539, 2.665, 0.0], [0.0, 0.0, 10.077]], "supercell_ang": [[0.0, 0.0, 10.077], [0.0, 10.661, 0.0], [-9.233, -5.33, 0.0]], "atoms": ["W* 0.00 0.00 0.00 → 0.11 -1.16 1.98", "Si* 0.00 -1.79 1.66 → -1.17 -2.60 1.00", "C* 0.00 -3.56 1.03 → -0.06 -4.03 0.83", "C* 0.00 -1.77 3.54 → 0.03 -1.76 3.86", "C* -1.69 -0.97 1.03 → -1.80 -0.80 0.89", "C* 1.69 -0.97 1.03 → 1.74 -0.78 0.94", "C* -3.11 -3.57 1.02 → -2.96 -3.52 0.98", "C* 0.00 1.96 1.03 → 0.03 1.81 0.99", "Si* -1.77 -1.02 -0.91 → -1.59 -0.85 -0.96", "Si* 1.77 -1.02 -0.91 → 1.55 -0.89 -0.90", "Si* 0.00 2.05 -0.90 → 0.01 1.79 -0.89", "Si* -1.55 -4.42 1.64 → -1.54 -4.72 1.71", "C* 0.00 -1.79 -1.48 → -0.01 -1.80 -1.50", "C* -1.56 0.90 -1.47 → -1.54 0.92 -1.53", "C* 1.56 0.90 -1.47 → 1.55 0.90 -1.51", "Si* -3.13 -1.80 1.66 → -3.23 -1.67 1.71", "Si* 1.56 0.90 1.66 → 1.58 0.97 1.66", "Si* -1.56 0.90 1.66 → -1.47 0.87 1.70", "Si 0.00 -3.55 -0.86 → 0.01 -3.66 -0.98", "Si 0.00 0.01 4.16 → 0.01 0.10 4.24", "Si -3.11 -3.58 -0.87 → -3.08 -3.56 -0.94", "C 1.53 0.89 3.54 → 1.58 0.94 3.56", "Si 1.55 -4.42 1.64 → 1.54 -4.45 1.64", "Si -1.55 -2.65 4.16 → -1.53 -2.67 4.14", "Si 1.55 -2.65 4.16 → 1.57 -2.67 4.21", "Si 3.13 -1.80 1.66 → 3.13 -1.76 1.64", "C -1.53 0.89 3.54 → -1.57 0.93 3.59", "C -1.55 -4.43 3.53 → -1.54 -4.48 3.54", "C -1.55 -4.42 -1.51 → -1.57 -4.48 -1.57"]}, "run_times": ["r²SCAN single point, in the DFT code, 2 runs (97 atoms): 8 to 9 s each on 16 vCPUs (AMD EPYC).", "HSE06 single point, in the DFT code, 2 runs (97 atoms): 31 to 32 s each on 16 vCPUs (AMD EPYC).", "RPA+ single point on r²SCAN's orbitals, in the DFT code, 2 runs (97 atoms): 619 to 644 s each on 32 vCPUs (AMD EPYC).", "RPA+ single point on HSE06's orbitals, in the DFT code, 2 runs (97 atoms): 736 to 829 s each on 32 vCPUs (AMD EPYC).", "CCSD(T) within RPA+ single point on HSE06's orbitals, in the DFT code, 2 runs (97 atoms): 5,128 to 7,402 s each on 60 vCPUs (Intel Xeon)."]}